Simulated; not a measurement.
{"formula": "Na2CaPuF8", "space_group": "I-4m2", "property": "effective masses", "method": {"name": "r²SCAN without spin–orbit coupling or phonons, as the bare bands' conductivity masses, averaged over each edge's carriers at 300 K", "program": "The DFT code and BoltzTraP2 26.3.1"}, "notes": ["A carrier's mass is the harmonic mean over directions.", "The distance to the next band is the least at one k-point, among the states within 0.1 eV of the edge.", "The masses are averaged over magnetic domains.", "A density-of-states mass is that of one band with both spins which would hold as many carriers.", "The moments are held in their order, which a real crystal may have lost at 300 K. Another order, even of nearly the same energy, can halve or double a heavy mass.", "Values are capped at 50 mₑ. A heavier mass is only rough, and the interpolation's noise can make it far too light.", "In reality an actinide's 5f bands are much changed by spin–orbit coupling and by correlation, which are left out, so the figures for any edge that is made of them are only a rough guide.", "Coordinates of k are in the reciprocal axes of the conventional cell.", "The remaining notes are on the crystal's structure and ground state.", "A partly filled 5f shell has several states in r²SCAN, and a calculation can end in one that is up to 0.1 eV per atom above the lowest, with another gap and another ranking of the magnetic orders.", "r²SCAN puts the filled 5f levels of plutonium too high and the empty ones too low, so the real gap may be much wider than r²SCAN's, as it was by 1.5 to 2 eV in our tests of three dioxides.", "r²SCAN can choose the wrong magnetic order, or give one to a crystal that really has none."], "caution": "Some of these results are doubtful; see the notes after them.", "values": {"electron_mass_mₑ": 46, "electron_masses_by_direction_mₑ": {"in the ab plane": 31, "along c": "over 50"}, "electron_density_of_states_mass_mₑ": 24, "effective_density_of_conduction_states_at_300_K_per_cm3": 3e+21, "conduction_bottom_at": "zone-boundary point k = (0.5, 0, 0.5)", "distance_to_the_next_conduction_band_of_its_spin_eV": 0.0, "distance_to_the_conduction_bottom_of_the_other_spin_eV": 0.99, "hole_mass_mₑ": 25, "hole_masses_by_direction_mₑ": {"in the ab plane": 48, "along c": 13}, "hole_density_of_states_mass_mₑ": 16, "effective_density_of_valence_states_at_300_K_per_cm3": 1.6e+21, "valence_top_at": "zone-boundary point k = (0.5, 0.5, 0)", "distance_to_the_next_valence_band_of_its_spin_eV": 0.16, "distance_to_the_valence_top_of_the_other_spin_eV": 1.79}, "structure": {"cell": {"a": 5.431, "c": 10.885}, "sites": [["Na", "2a", 0, 0, 0], ["Na", "2c", 0, 0.5, 0.25], ["Ca", "2b", 0, 0, 0.5], ["Pu", "2d", 0, 0.5, 0.75], ["F", "16j", 0.2349, 0.2578, 0.6279]], "relaxed_in": "r²SCAN", "starting_structure": "a calculated one from the Open Quantum Materials Database"}, "ground_state": {"method": "r²SCAN", "program": "dft", "energy_above_hull_meV_per_atom": 0, "magnetic_order": "ferromagnetic", "kind_of_order_is_decided_in_this_method": false}, "notes_on_the_results": {"notes": ["Electrons, whose edge lies at the zone-boundary point k = (0.5, 0, 0.5): 31.2 mₑ in the ab plane and 840 along c, with a harmonic mean of 45.9. Their density-of-states mass, that of one band with both spins which would hold as many carriers as all their valleys do, is 24.0 mₑ. At the edge's own wavevector, the next band of its spin lies 0.09 eV higher. Among the states within 0.1 eV of the edge, that vertical distance falls to zero. The other spin's edge lies about 0.99 eV higher.", "The gap of these bands, 1.77 eV, is well under HSE06's, 3.91, so their edges may be other states than the real ones, or have other shapes.", "The remaining notes are on the crystal's structure and ground state.", "The ground state's moments on plutonium are the spins alone, without the orbital moments that spin–orbit coupling brings. The real moments on plutonium, and their order, may be quite different, or they may vanish.", "The magnetic order is undecided, since the lowest states are too close to rank with confidence.", "The gap depends on the order: in r²SCAN and on the same k-points, another state, with opposed spins and no net moment, has a gap that is 0.06 eV wider.", "A distortion to a lower symmetry strains the crystal by up to 0.3% and shifts atoms by up to 0.02 Å, which is averaged out in the structure that is given."], "on_the_method": {"known_error": "We have no test on magnets or on bands as narrow as its electrons' and holes', whose masses depend strongly on the functional, and whose real carriers often hop as small polarons."}}, "run_times": {"this_property": ["r²SCAN single point with band energies, 4 runs (12 atoms, 245 k-points, spin-polarised): from 21 s (bands at 71 k-points) to 2.0 min (bands at 320 k-points) on 16 vCPUs, summing to 4.1 min.", "r²SCAN single point with band energies (12 atoms, 245 k-points, bands at 1 k-point, spin-polarised): 2.8 min on 4 vCPUs (Intel Xeon).", "BoltzTraP2, band interpolation and Boltzmann transport (12 atoms, 5 bands, 138 irreducible k-points): 4 s on 4 vCPUs (AMD EPYC).", "Together these used 77 vCPU-minutes."]}}